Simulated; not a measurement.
{"material": "amorphous SiO₂/largely crystalline HfO₂ with an oxide layer of 75% Eu and 25% La", "family": "dipole layers between amorphous silica and largely crystalline hafnia", "design": {"dopant": "Eu", "codopant": "La", "share": 25}, "added_cations_1e14_per_cm2": {"Eu": 5.44, "La": 1.81}, "method": "Learned potentials made this structure. NEP89 quenched the two films, and PET-MAD relaxed them, and then, with every mass set to 25 u, melted the middle of the stack at 5000 K, held it at 3200 K for 4.5 ps, cooled it to 1400 K in 9 ps and then to 100 K, and relaxed it. r²SCAN in VASP at 420 eV (PAW, Γ point, dipole correction) then relaxed it for up to 12 steps, towards 0.12 eV/Å. Atoms tagged 0 stayed where the potentials put them, and those tagged 2 moved as one body. A threshold shift is the vacuum step of a blank, which is the same stack with a layer of HfO₂, less this stack's. The learned potential is poor for open 4f shells, so it melted Y in place of Eu, and only the DFT relaxation tells the two apart. There Eu is trivalent, with its 4f electrons held in the core, so their levels are left out of the gap. Our DFT code has no PAW file of Eu, Gd or Yb with 4f in the core, so VASP calculated these cells. The undoped ones are our DFT code's.", "check_against_measurements": "This method missed its check: for six elements, differences between mean shifts were 0.32 V off, where 0.25 was allowed and predicting no change gives 0.44. That supports a large change's direction, and not its size. The other quantities are unchecked. No measured shift was compared for Eu.", "limits": "There is no silicon channel, gate metal or fixed charge, and the layer was put at the interface by hand. The potentials have no explicit long-range electrostatics. PET-MAD's energies favour large dipoles more than r²SCAN's do, so it probably exaggerates differences between layers. The slab's free faces can set its gap. The melt's height is fixed by an assumed volume for each oxide, which the added thickness mostly repeats.", "note": "This is one small glass. Its step scatters from glass to glass by 0.6 to 1.2 V, depending on the layer, so only the mean of many is a prediction. A state's shares are of its weight inside VASP's PAW spheres, and another division would give other shares.", "zero_of_the_shifts": "The blank only adds HfO₂ to HfO₂, which should shift nothing, yet its vacuum step lies 0.26 ± 0.05 V from that of the stack with no layer, for an unknown cause. So the zero of these shifts is unsure by about that much, and those from the blank were mostly more negative than the measured ones.", "threshold_shift_of_all_cells_V": {"mean": -0.453, "standard_error": 0.068, "cells": 128, "mean_from_the_stack_with_no_layer": -0.188}, "r2SCAN": {"vacuum_step_hafnia_less_silica_eV": 0.551, "slab_gap_eV": 2.867, "highest_filled_state_shares": {"O": 0.92, "Si": 0.0, "Hf": 0.04, "Eu": 0.03, "La": 0.0}, "lowest_empty_state_shares": {"O": 0.63, "Si": 0.36, "Hf": 0.0, "Eu": 0.01, "La": 0.0}, "threshold_shift_V": -1.939, "largest_force_left_eV_per_angstrom": 0.322, "dopants": {"Eu": {"effective_coordination_number": 5.44, "oxygen_bond_angstrom": 2.303, "share_of_its_oxygens_on_Si": 0.23, "share_of_its_oxygens_on_Hf": 0.85}, "La": {"effective_coordination_number": 4.64, "oxygen_bond_angstrom": 2.395, "share_of_its_oxygens_on_Si": 0.5, "share_of_its_oxygens_on_Hf": 0.5}}, "Si_O_Si_bridges": 42, "oxygens_on_one_Si": 11, "O_O_bonds": 0}, "structure_from_the_learned_potentials": {"cell_angstrom": [10.5, 10.5, 29.0], "elements": "O O O Si O O Si Si O O O O O O Si O O Si Si O O O Si O O Si Si Si Si O O O Si Si O O O O O O O O O Si O Si O O O O O O Si Si Si O Si O Si O Si O O Si O Si Si O O O O O O O Hf O O O Hf O O O Hf O O O O Hf Hf Hf O Hf Hf Hf O Hf Hf O Hf O Hf Hf O O O Hf Hf O O O O O Hf O O O Hf O O O Hf Hf O Hf O Hf Hf O O O O O O O O O Hf O O O O O O O O O O Eu Eu O Eu O O Eu O La O O O O La Eu O Eu", "tags": "00101011101100111000011000001111010101111000110011001100011111110000110021212221121112122211212111211121221221111212221222212111111222112222121211111111111111111111", "positions_angstrom": [[1.993, 1.491, 8.679], [4.124, 2.274, 7.282], [9.103, 4.732, 16.456], [9.264, 4.665, 5.758], [8.762, 9.042, 9.866], [5.684, 2.677, 5.25], [4.638, 9.834, 9.271], [3.772, 3.452, 11.087], [8.892, 1.29, 13.372], [8.797, 4.752, 7.312], [9.684, 7.258, 11.499], [0.744, 5.935, 9.803], [2.145, 7.383, 7.742], [10.11, 0.345, 8.434], [6.775, 4.328, 11.025], [10.263, 9.805, 11.902], [3.534, 3.492, 9.502], [0.971, 0.713, 7.671], [4.201, 2.12, 5.676], [4.209, 0.537, 5.314], [8.827, 8.846, 5.767], [3.3, 2.01, 11.698], [8.668, 10.402, 9.019], [0.707, 1.694, 6.388], [6.186, 9.282, 5.747], [2.077, 8.446, 6.509], [9.853, 7.606, 6.077], [4.667, 9.713, 6.135], [4.325, 0.754, 11.806], [6.08, 8.647, 12.082], [7.829, 3.158, 11.527], [6.84, 4.493, 9.353], [0.854, 7.152, 8.706], [8.893, 2.346, 10.585], [7.365, 2.613, 7.381], [5.323, 3.695, 11.368], [4.688, 10.034, 7.723], [4.429, 8.45, 9.986], [1.494, 6.617, 12.408], [0.804, 8.448, 9.764], [3.648, 9.776, 12.1], [10.065, 7.369, 7.703], [2.804, 2.816, 5.103], [7.881, 3.848, 8.299], [4.821, 0.598, 10.168], [10.244, 0.798, 12.623], [1.689, 9.894, 7.114], [1.978, 3.761, 7.38], [10.214, 4.699, 12.131], [7.014, 5.649, 11.852], [3.549, 8.567, 5.834], [7.71, 10.076, 7.77], [4.57, 8.442, 11.724], [0.275, 6.002, 11.444], [2.926, 2.761, 8.249], [8.186, 3.61, 5.084], [1.425, 3.113, 5.995], [8.094, 1.022, 10.015], [10.042, 8.678, 10.787], [0.993, 0.754, 13.638], [2.914, 5.886, 12.713], [10.251, 1.866, 11.334], [5.517, 1.103, 12.738], [9.752, 7.522, 15.475], [9.304, 6.249, 5.341], [7.235, 2.443, 5.759], [7.643, 9.903, 6.16], [7.726, 0.898, 5.468], [9.095, 3.252, 9.262], [2.904, 4.64, 11.694], [0.268, 4.088, 5.424], [0.856, 7.983, 5.526], [8.325, 4.829, 23.863], [9.348, 6.374, 14.434], [1.781, 3.076, 23.487], [1.179, 2.728, 16.288], [8.323, 1.329, 23.859], [0.31, 10.077, 22.102], [9.696, 8.326, 22.388], [3.583, 2.867, 18.236], [7.286, 3.602, 14.906], [0.308, 3.078, 22.1], [4.998, 10.057, 16.209], [7.115, 3.254, 18.15], [9.438, 1.207, 20.355], [3.033, 10.084, 21.904], [6.705, 10.266, 17.579], [1.782, 10.077, 23.489], [1.782, 6.575, 23.483], [7.033, 6.576, 23.491], [4.718, 5.107, 20.156], [2.42, 2.552, 19.909], [4.448, 8.329, 22.386], [0.26, 8.498, 18.107], [3.076, 8.329, 23.855], [8.106, 10.077, 19.83], [5.547, 6.945, 19.629], [7.114, 5.994, 18.564], [7.029, 3.076, 23.488], [4.775, 1.46, 15.777], [8.421, 2.874, 19.728], [0.185, 1.337, 17.346], [0.633, 1.328, 23.915], [3.695, 8.786, 15.354], [3.076, 4.826, 23.854], [9.696, 1.327, 22.388], [8.282, 9.906, 16.323], [5.885, 8.33, 23.916], [5.558, 3.076, 22.098], [10.027, 2.859, 18.5], [7.126, 8.225, 19.879], [9.639, 8.982, 14.688], [3.107, 9.916, 19.667], [3.034, 6.578, 21.9], [10.236, 6.597, 18.528], [5.56, 6.578, 22.101], [4.443, 1.326, 22.388], [0.635, 4.83, 23.913], [1.048, 10.076, 16.76], [8.284, 10.077, 21.904], [7.031, 10.077, 23.488], [9.694, 4.827, 22.388], [8.326, 8.327, 23.861], [3.641, 4.933, 18.416], [0.635, 8.324, 23.914], [8.646, 6.649, 19.73], [7.09, 4.773, 16.629], [6.348, 6.4, 15.412], [1.876, 8.537, 19.103], [1.573, 0.954, 19.172], [9.381, 10.111, 18.187], [8.282, 6.577, 21.905], [0.31, 6.576, 22.094], [5.884, 4.827, 23.912], [4.076, 1.341, 20.27], [6.994, 1.268, 19.922], [4.447, 4.827, 22.384], [5.882, 1.326, 23.914], [3.029, 3.072, 21.9], [3.075, 1.328, 23.863], [4.415, 8.471, 20.302], [8.28, 3.08, 21.904], [9.623, 8.463, 20.182], [5.562, 10.078, 22.095], [4.402, 6.833, 18.021], [4.004, 7.061, 12.332], [1.927, 4.431, 19.417], [4.205, 6.571, 15.79], [0.409, 4.722, 17.687], [4.929, 4.474, 16.724], [6.921, 1.56, 14.193], [6.719, 9.922, 15.02], [3.236, 5.317, 14.186], [5.518, 1.681, 18.442], [4.129, 10.307, 18.005], [9.521, 3.909, 14.25], [8.781, 7.929, 16.749], [9.191, 4.758, 20.264], [9.072, 1.21, 16.12], [2.434, 5.168, 16.802], [7.365, 7.241, 13.36], [1.452, 9.443, 14.8], [0.753, 7.518, 16.116], [3.258, 3.266, 15.805]]}, "structure_after_r2SCAN": {"cell_angstrom": [10.5, 10.5, 29.0], "elements": "O O O Si O O Si Si O O O O O O Si O O Si Si O O O Si O O Si Si Si Si O O O Si Si O O O O O O O O O Si O Si O O O O O O Si Si Si O Si O Si O Si O O Si O Si Si O O O O O O O Hf O O O Hf O O O Hf O O O O Hf Hf Hf O Hf Hf Hf O Hf Hf O Hf O Hf Hf O O O Hf Hf O O O O O Hf O O O Hf O O O Hf Hf O Hf O Hf Hf O O O O O O O O O Hf O O O O O O O O O O Eu Eu O Eu O O Eu O La O O O O La Eu O Eu", "tags": "00101011101100111000011000001111010101111000110011001100011111110000110021212221121112122211212111211121221221111212221222212111111222112222121211111111111111111111", "positions_angstrom": [[1.993, 1.491, 8.679], [4.124, 2.274, 7.282], [9.454, 5.037, 16.287], [9.264, 4.665, 5.758], [8.801, 9.106, 9.918], [5.684, 2.677, 5.25], [4.591, 9.904, 9.273], [3.797, 3.605, 11.005], [9.069, 1.342, 13.174], [8.797, 4.752, 7.312], [9.776, 7.339, 11.463], [0.759, 5.954, 9.801], [2.145, 7.383, 7.742], [10.11, 0.345, 8.434], [6.792, 4.413, 10.986], [10.529, 9.91, 11.772], [3.614, 3.546, 9.42], [0.971, 0.713, 7.671], [4.201, 2.12, 5.676], [4.209, 0.537, 5.314], [8.827, 8.846, 5.767], [3.212, 2.218, 11.631], [8.662, 10.434, 9.023], [0.707, 1.694, 6.388], [6.186, 9.282, 5.747], [2.077, 8.446, 6.509], [9.853, 7.606, 6.077], [4.667, 9.713, 6.135], [4.172, 0.911, 11.757], [6.093, 8.856, 12.088], [7.799, 3.18, 11.501], [6.813, 4.491, 9.314], [0.854, 7.152, 8.706], [8.908, 2.39, 10.567], [7.365, 2.613, 7.381], [5.336, 3.81, 11.387], [4.688, 10.034, 7.723], [4.416, 8.549, 10.045], [1.542, 6.687, 12.383], [0.861, 8.485, 9.692], [3.552, 9.907, 12.099], [10.065, 7.369, 7.703], [2.804, 2.816, 5.103], [7.881, 3.848, 8.299], [4.647, 0.714, 10.122], [10.446, 0.923, 12.451], [1.689, 9.894, 7.114], [1.978, 3.761, 7.38], [10.272, 4.728, 12.106], [7.082, 5.783, 11.691], [3.549, 8.567, 5.834], [7.71, 10.076, 7.77], [4.588, 8.618, 11.77], [0.323, 6.04, 11.448], [2.926, 2.761, 8.249], [8.186, 3.61, 5.084], [1.425, 3.113, 5.995], [8.079, 1.076, 9.991], [10.15, 8.754, 10.747], [1.236, 1.048, 13.39], [2.992, 6.001, 12.617], [10.348, 1.935, 11.129], [5.361, 1.248, 12.685], [10.091, 7.864, 15.235], [9.304, 6.249, 5.341], [7.235, 2.443, 5.759], [7.643, 9.903, 6.16], [7.726, 0.898, 5.468], [9.095, 3.298, 9.25], [2.986, 4.894, 11.455], [0.268, 4.088, 5.424], [0.856, 7.983, 5.526], [8.756, 5.196, 23.517], [9.598, 6.685, 14.277], [2.212, 3.444, 23.141], [1.475, 3.102, 15.96], [8.754, 1.697, 23.513], [0.741, 10.445, 21.756], [10.127, 8.694, 22.042], [3.867, 3.196, 17.928], [7.623, 3.88, 14.752], [0.739, 3.446, 21.754], [5.47, 10.34, 15.96], [7.57, 3.647, 17.908], [9.862, 1.554, 20.032], [3.464, 10.451, 21.558], [7.177, 10.615, 17.271], [2.213, 10.444, 23.143], [2.213, 6.943, 23.137], [7.464, 6.944, 23.145], [5.191, 5.45, 19.846], [2.782, 2.878, 19.625], [4.879, 8.696, 22.039], [0.661, 8.915, 17.837], [3.507, 8.696, 23.509], [8.512, 10.452, 19.489], [5.973, 7.306, 19.32], [7.527, 6.376, 18.254], [7.46, 3.444, 23.142], [5.244, 1.753, 15.566], [8.864, 3.234, 19.437], [0.62, 1.672, 17.116], [1.064, 1.695, 23.569], [4.126, 9.116, 15.096], [3.507, 5.194, 23.507], [10.127, 1.694, 22.042], [8.735, 10.339, 15.954], [6.316, 8.698, 23.57], [5.989, 3.443, 21.751], [10.517, 3.187, 18.274], [7.548, 8.597, 19.554], [9.995, 9.316, 14.424], [3.537, 10.261, 19.358], [3.466, 6.946, 21.553], [10.64, 7.031, 18.232], [5.992, 6.946, 21.755], [4.874, 1.694, 22.042], [1.066, 5.197, 23.567], [1.467, 10.43, 16.448], [8.715, 10.445, 21.558], [7.462, 10.445, 23.141], [10.125, 5.195, 22.042], [8.757, 8.694, 23.515], [4.062, 5.261, 18.171], [1.066, 8.692, 23.568], [9.054, 7.043, 19.405], [7.442, 5.111, 16.419], [6.656, 6.696, 15.17], [2.3, 8.897, 18.784], [1.988, 1.257, 18.854], [9.812, 10.547, 17.855], [8.714, 6.945, 21.559], [0.741, 6.944, 21.748], [6.315, 5.194, 23.566], [4.457, 1.703, 19.942], [7.429, 1.64, 19.614], [4.878, 5.194, 22.037], [6.313, 1.694, 23.568], [3.46, 3.44, 21.554], [3.506, 1.696, 23.517], [4.842, 8.824, 19.97], [8.711, 3.448, 21.557], [10.04, 8.872, 19.831], [5.993, 10.446, 21.749], [4.819, 7.152, 17.729], [4.016, 7.266, 12.43], [2.383, 4.79, 19.217], [4.464, 6.885, 15.502], [0.827, 5.121, 17.509], [5.344, 4.728, 16.539], [7.05, 1.923, 13.807], [7.126, 10.256, 14.731], [3.428, 5.318, 13.994], [5.926, 2.078, 18.097], [4.582, 10.606, 17.722], [9.919, 3.907, 14.363], [9.179, 8.371, 16.523], [9.637, 5.144, 19.901], [9.543, 1.66, 15.838], [2.857, 5.528, 16.578], [7.611, 7.408, 13.181], [1.891, 9.696, 14.478], [1.126, 7.834, 15.81], [3.629, 3.53, 15.548]]}, "run_times": ["melt and quench of 2 cells with the learned potential PET-MAD, 64 runs (164 atoms): 1,841 to 7,386 s each on 4 vCPUs (AMD EPYC, Intel Xeon).", "r²SCAN relaxation in VASP, 128 runs (164 atoms): 1,684 to 7,032 s each on 16 vCPUs (AMD EPYC, Intel Xeon).", "HSE06 single point in VASP, 4 runs (164 atoms): 1,469 to 5,395 s each on 16 vCPUs (AMD EPYC, Intel Xeon)."]}